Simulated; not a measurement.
{"reaction": "Ti(OMe)4(NMe3) → Ti(OMe)4 + NMe3", "what": "Loss of NMe3 from tetramethoxo(trimethylamine)titanium as a neutral molecule, in the gas", "ligands": {"OMe": "methoxo", "NMe3": "trimethylamine"}, "about": "Each species is calculated as one uncharged molecule in vacuum, in its lowest form found, whatever its form in a real solid, liquid or vapour. Molecules are chosen to fill series, and some have never been made.", "series": ["Loss of NMe3 from M(OMe)4(NMe3) as a neutral molecule, in the gas", "Loss of L from Ti(OMe)4L as a neutral molecule, in the gas", "Loss of NMe3 from Ti(NMe3)Z4 as a neutral molecule, in the gas"], "method": {"program": "The DFT code, in Gaussian basis sets, with all electrons and scalar relativity (X2C).", "structures": "Shapes, conformers and spins were searched with the learned potential OrbMol-v2. The lowest few of each spin were then relaxed in PBE0-D3(BJ), which also gave the harmonic vibrations. That used x2c-TZVPPall on C and H, and the energies' basis on other atoms.", "energies": "Single points on those structures, each with a search for lower electronic states, in x2c-TZVPPall (quadruple zeta from K on) with added diffuse functions, and with no counterpoise correction. Open shells are unrestricted, and so is a singlet where that lowers it. Each species has the spin that is lowest in ωB97M-V, which is the main method. ωB97M(2) is a double hybrid.", "CCSD(T)": "On restricted Hartree–Fock orbitals, in x2c-TZVPPall, plus MP2's change on going to x2c-QZVPPall with added diffuse functions. Hf to Hg instead have cc-pwCVTZ-PP and cc-pwCVQZ-PP, with core potentials. The valence is correlated, with any shells just under it, and the rest is frozen. It isn't extrapolated to a complete basis.", "thermal_terms": "An ideal gas at 1 bar, of rigid rotors with PBE0-D3(BJ)'s unscaled harmonic vibrations. The entropy of modes under about 100 cm⁻¹ is damped by Grimme's formula. Only one conformer counts, so entropies and free energies of floppy molecules are rough. All the methods share these terms, and the spin–orbit shift.", "charges_and_bond_orders": "Intrinsic charges and spin populations come from the DFT code's own form of intrinsic atomic orbitals, and bond orders are Wiberg–Mayer indices in similar orbitals.", "spin_orbit_coupling": "Only degenerate radicals' first-order lowering is counted, from their PBE0 orbitals, or for a free atom from the DFT code's built-in PBE atom."}, "check_against_measurements": "This reaction counts as unchecked, as the check had too few cases like it. On 25 measured binding enthalpies of neutral ligands (mostly CO on transition metals, and amines and ethers on group 13), ωB97M-V is off by a mean of 13 kJ/mol (12%), and misses the marks that were set beforehand.", "check_of_the_search": "Of 139 random reactions that were searched again, with 2.5 times the effort and other random starts, 0 of 263 species and 2 of 32 saddles came out over 4 kJ/mol lower. The largest fall in a barrier was 41 kJ/mol (13%). The reaction enthalpies moved by a mean of 0.1 kJ/mol (0.04%). That leaves out 1 whose repeat hadn't ended.", "products_less_reactants": {"enthalpy_at_298_K_kJ_per_mol": {"ωB97M-V": 63.3, "PBE0-D3(BJ)": 54.0, "r²SCAN-D4": 59.7, "ωB97M(2)": 66.6, "CCSD(T)": 75.2}, "agreement": "The 5 values agree on its sign. They span 21 kJ/mol, or 33% of ωB97M-V's.", "its_parts_kJ_per_mol": {"ωB97M-V electronic energy": 70.2, "spin–orbit shift": 0.0, "PBE0-D3(BJ) zero-point energy": -8.9, "heating to 298 K": 2.0}, "PBE0-D3(BJ)_entropy_at_298_K_J_per_mol_K": 187, "ωB97M-V_Gibbs_energy_at_1_bar_kJ_per_mol": {"298 K": 7, "500 K": -28, "700 K": -63}, "D3(BJ)_dispersion's_part_of_PBE0's_value_kJ_per_mol": 29.9}, "the_broken_bond_in_PBE0-D3(BJ)": {"ligand": "NMe3", "distances_Å": {"Ti–N": 2.377}, "bond_order": 0.21, "relaxed_force_constant_N_per_m": 61, "ligand's_intrinsic_charge_e": 0.12, "ligand's_Bader_charge_e": 0.07, "electronic_energy_to_part_the_unrelaxed_fragments_kJ_per_mol": 103, "their_relaxation_afterwards_kJ_per_mol": {"the rest": -40, "the ligand": -2}}, "ceilings_on_the_rate": {"method": "A rough ceiling, as no path was searched: the equilibrium constant, times the rate at which the two products would rejoin if every collision of hard spheres 5 Å across did so, and at most kT/h. A barrier to rejoining, a change of spin or the need to line up makes the real rate lower, perhaps by powers of ten. It's the forward rate alone, in the high-pressure limit, so a small molecule at a reactor's pressure can be far slower, and a surface far faster. The rates aren't checked against measurements, and an error of 10 kJ/mol changes one 8-fold at 300 °C. The methods share their entropies, whose error can be tenfold too, and isn't in the spread.", "200 °C": {"log10_of_the_rate_per_s": {"ωB97M-V": 12.4, "PBE0-D3(BJ)": 13.0, "r²SCAN-D4": 12.8, "ωB97M(2)": 12.0, "CCSD(T)": 11.1}, "spread_across_methods_in_powers_of_ten": 1.9, "at the cap that kT/h sets": ["PBE0-D3(BJ)"], "in_ωB97M-V": {"set_by": "the products' parting", "ΔH_kJ_per_mol": 61, "log10_of_the_prefactor_of_exp(−ΔH/RT)_per_s": 19.1}}, "300 °C": {"log10_of_the_rate_per_s": {"ωB97M-V": 13.1, "PBE0-D3(BJ)": 13.1, "r²SCAN-D4": 13.1, "ωB97M(2)": 13.1, "CCSD(T)": 12.4}, "spread_across_methods_in_powers_of_ten": 0.7, "at the cap that kT/h sets": ["ωB97M-V", "PBE0-D3(BJ)", "r²SCAN-D4", "ωB97M(2)"]}, "400 °C": "In every method it's at the cap that kT/h sets, 10^13.1 per s, so the energies don't limit it."}, "species": [{"species": "Ti(OMe)4(NMe3)", "name": "tetramethoxo(trimethylamine)titanium", "formula": "C7H21NO4Ti", "spin": "singlet", "starts_relaxed": {"by the learned potential": 56, "by DFT, until clearly higher": 2}, "in_PBE0-D3(BJ)": {"bonds_to_the_centre": [{"ligand": "OMe", "count": 2, "distances_Å": {"Ti–O": 1.821}, "bond_order": 0.93, "relaxed_force_constant_N_per_m": 253, "ligand's_intrinsic_charge_e": -0.39}, {"ligand": "OMe", "count": 2, "distances_Å": {"Ti–O": 1.831}, "bond_order": 0.87, "relaxed_force_constant_N_per_m": 290, "ligand's_intrinsic_charge_e": -0.43}, {"ligand": "NMe3", "count": 1, "distances_Å": {"Ti–N": 2.377}, "bond_order": 0.21, "relaxed_force_constant_N_per_m": 61, "ligand's_intrinsic_charge_e": 0.12}], "angles_degrees": {"N–Ti–O": [83, 84, 179], "O–Ti–O": [95, 98, 115, 120]}, "centre's_charge_e": {"intrinsic": 1.53, "Bader": 2.33}, "dipole_moment_D": 1.28, "highest_filled_level_eV": -7.12, "orbital_gap_eV": 6.28, "zero_point_energy_kJ_per_mol": 761.5, "entropy_at_298_K_J_per_mol_K": 622, "strongest_harmonic_infrared_bands_[cm⁻¹,km/mol]": [[625, 216], [1147, 510], [1150, 318], [1184, 265], [2991, 343]], "atoms_Å": "Ti 0.000 0.000 0.000; C -2.258 0.735 -1.783; O -0.920 0.707 -1.403; H -2.677 -0.276 -1.845; H -2.361 1.209 -2.765; H -2.863 1.302 -1.065; C 2.102 1.237 -1.711; O 1.629 0.537 -0.604; H 2.801 0.617 -2.284; H 1.276 1.530 -2.368; H 2.633 2.141 -1.393; C -1.299 2.233 1.450; O -0.841 0.924 1.339; H -1.433 2.703 0.469; H -0.594 2.848 2.023; H -2.262 2.252 1.973; C -0.693 -2.557 -1.324; O -0.538 -1.738 -0.209; H 0.190 -3.191 -1.473; H -0.844 -1.973 -2.240; H -1.559 -3.214 -1.190; C 1.969 0.177 2.474; N 1.253 -0.904 1.807; C 2.201 -1.880 1.282; C 0.342 -1.551 2.746; H 2.627 0.667 1.758; H 2.566 -0.205 3.313; H 1.250 0.904 2.850; H 2.805 -2.316 2.090; H 1.653 -2.676 0.779; H 2.858 -1.392 0.564; H -0.202 -2.340 2.230; H -0.373 -0.816 3.114; H 0.893 -1.981 3.594"}}, {"species": "Ti(OMe)4", "name": "tetramethoxotitanium", "formula": "C4H12O4Ti", "spin": "singlet", "starts_relaxed": {"by the learned potential": 32, "by DFT, until clearly higher": 2}, "in_PBE0-D3(BJ)": {"bonds_to_the_centre": [{"ligand": "OMe", "count": 4, "distances_Å": {"Ti–O": 1.792}, "bond_order": 0.96, "relaxed_force_constant_N_per_m": 346, "ligand's_intrinsic_charge_e": -0.38}], "angles_degrees": {"O–Ti–O": [109, 110]}, "centre's_charge_e": {"intrinsic": 1.51, "Bader": 2.32}, "dipole_moment_D": 0.08, "highest_filled_level_eV": -7.65, "orbital_gap_eV": 7.07, "zero_point_energy_kJ_per_mol": 436.7, "entropy_at_298_K_J_per_mol_K": 522, "strongest_harmonic_infrared_bands_[cm⁻¹,km/mol]": [[644, 595], [1167, 660], [1192, 1171], [3005, 403], [3076, 275]], "atoms_Å": "Ti 0.000 0.000 0.000; C -1.435 -0.094 2.677; O -1.194 -0.239 1.314; H -0.596 0.398 3.181; H -2.335 0.509 2.838; H -1.592 -1.073 3.140; C 0.354 -2.254 -2.008; O 0.362 -1.560 -0.803; H 1.362 -2.606 -2.247; H 0.006 -1.621 -2.831; H -0.305 -3.126 -1.939; C -1.805 1.880 -1.556; O -0.682 1.138 -1.204; H -2.161 1.580 -2.547; H -1.558 2.946 -1.591; H -2.620 1.736 -0.839; C 2.861 0.397 0.924; O 1.514 0.661 0.696; H 3.149 -0.582 0.526; H 3.071 0.407 1.998; H 3.481 1.162 0.447"}}, {"species": "NMe3", "name": "trimethylamine", "formula": "C3H9N", "smiles": "CN(C)C", "spin": "singlet"}], "run_times": ["search over shapes, conformers and spins, with the learned potential OrbMol-v2, 3 runs (13 to 34 atoms): 18 to 540 s each on 4 vCPUs (AMD EPYC).", "PBE0-D3(BJ) relaxations and vibrations, in the DFT code (34 atoms): 874 s on 16 vCPUs (AMD EPYC).", "single points in four functionals, with PBE0's charges and bond orders, in the DFT code (34 atoms): 230 s on 16 vCPUs (AMD EPYC).", "PBE0-D3(BJ) relaxations and vibrations, in the DFT code (21 atoms): 201 s on 8 vCPUs (AMD EPYC).", "single points in four functionals, with PBE0's charges and bond orders, in the DFT code (21 atoms): 91 s on 8 vCPUs (AMD EPYC).", "PBE0-D3(BJ) relaxations and vibrations, in the DFT code (13 atoms): 19 s on 4 vCPUs (AMD EPYC).", "single points in four functionals, with PBE0's charges and bond orders, in the DFT code (13 atoms): 40 s on 4 vCPUs (AMD EPYC).", "CCSD(T) in a triple-zeta basis, and MP2 in a quadruple-zeta one, in the DFT code (34 atoms): 60 s on one H200.", "CCSD(T) in a triple-zeta basis, and MP2 in a quadruple-zeta one, in the DFT code (21 atoms): 356 s on 32 vCPUs (AMD EPYC).", "CCSD(T) in a triple-zeta basis, and MP2 in a quadruple-zeta one, in the DFT code (13 atoms): 22 s on 8 vCPUs (AMD EPYC).", "PBE0-D3(BJ) single points of the two unrelaxed fragments, in the DFT code (21 atoms): 18 s on 8 vCPUs (AMD EPYC)."]}